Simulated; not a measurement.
{"formula": "Cd3ZnSe4", "space_group": "P-43m", "property": "point defect", "of": {"defect": "In on Cd's site"}, "method": {"name": "r²SCAN+rVV10 supercell at one k-point, searched from several starting structures in PBEsol, corrected for its size, and set against HSE06's band edges", "program": "VASP 6.6.1, with our DFT code for the band edges and the permittivity, and pydefect 0.10.1 for the correction", "known_error": "Twenty donors' levels were 0.15 eV from measured ones on average, but the seven deeper than 0.1 eV were 0.4 off and the worst 1.4; formation energies were 0.5 eV off for Schottky and Frenkel pairs, nearly all in halides, and a like calculation of neutral oxygen vacancies was 0.8 eV off."}, "notes": ["Charges from +1 to −1 were calculated, in a supercell of 48 atoms whose images lie 10.4 Å apart. There, at one mean-value k-point, away from Γ, VASP relaxed ten defect structures with PBEsol, and then, with r²SCAN+rVV10, the best at each charge that the defect held. A relaxation stops, often at its first step in the second functional, once it is predicted to gain under 4 meV more in the first or 8 meV in the second, and that gain is counted. One that runs out of steps may have up to 50 meV left. The size correction (after Kumagai and Oba) uses a static permittivity of 9.8.", "Only the nearest neighbours are listed, so longer bonds may be left out.", "The remaining notes are on the crystal's structure and ground state.", "The gap in r²SCAN+rVV10 is typically 20 to 30% too narrow, by our tests."], "caution": "Some of these results are doubtful; see the notes after them.", "values": {"host_band_gap_eV": 1.7, "stable_charges": [1, 0], "transition_levels": [{"charges": "+1/0", "above_valence_band_eV": 1.68, "below_conduction_band_eV": 0.02, "kind": "shallow donor"}], "formation_energy_with_fermi_level_at_valence_band_top_eV": {"+1": -1.24, "0": 0.44}, "formation_energy_with_fermi_level_in_mid_gap_eV": -0.4, "growth_for_these_energies": {"favours_the_defect": "most", "chemical_potentials_from_elements_at_0_K_eV": {"In": 0.0, "Cd": -0.14}, "in_equilibrium_with": ["the phases into which the crystal would decompose, in its place", "solid ZnSe from the Materials Project", "solid InSe from the Materials Project"]}}, "structure": {"cell": {"a": 5.984}, "sites": [["Cd", "3c", 0, 0.5, 0.5], ["Zn", "1a", 0, 0, 0], ["Se", "4e", 0.2376, 0.2376, 0.2376]], "relaxed_in": "r²SCAN+rVV10", "starting_structure": "a calculated one from the Materials Project"}, "ground_state": {"method": "r²SCAN+rVV10", "program": "our DFT code", "energy_above_hull_meV_per_atom": 9, "magnetic_order": "none"}, "notes_on_the_results": {"notes": ["Aligned by the mean electrostatic potential, HSE06's valence-band top lies 0.28 eV below r²SCAN+rVV10's, and its conduction-band bottom 0.25 eV above r²SCAN+rVV10's, whose gap is 1.16 eV with the supercell's settings. Unless it is said below, a deep level stays put while those edges move, so its depth changes by that edge's shift.", "The level (+1/0) is shallow: no deeper state of its electron was found by a search that began in PBEsol, and a hydrogen-like model with a calculated band mass of 0.12 free-electron masses binds it by roughly 0.016 eV.", "At a charge of +1, it has 4 Se at 2.59 Å, where Cd had 4 Se at 2.64 Å.", "These energies put the crystal 9 meV per atom above its competing phases of other formulas, which is within the functional's error, so it is taken as level with them, which narrows the chemical potentials' range or fixes them.", "With the Fermi level at the valence-band top, the formation energy is 3.39 eV at a charge of −1. By these runs that charge is never stable, and in a larger cell the defect may not keep it.", "With the Fermi level less than 1.24 eV above the valence-band top its energy is below zero, so it would form until it had pushed the Fermi level back."]}, "run_times": {"this_property": ["Our DFT code, r²SCAN single point, 2 runs (8 atoms): 8 s (54 k-points) and 8 s (256 k-points) on 4 vCPUs (AMD EPYC).", "Our DFT code, r²SCAN single point with band energies, 3 runs (8 atoms): from 5 s (5×5×5 k-mesh, bands at 4 k-points) to 9 s (54 k-points, bands at 19 k-points) on 4 vCPUs (AMD EPYC), summing to 21 s.", "Our DFT code, HSE06 single point (8 atoms, 5×5×5 k-mesh): 32 s on 16 vCPUs (AMD EPYC).", "Our DFT code, r²SCAN DFPT Γ-point phonons, permittivity and Born charges with their ground state (8 atoms, 108 k-points, 500-point k-mesh for the density and further k-points of its own for the field's response): 44 s on 16 vCPUs (AMD EPYC).", "pydefect, finite-size charge corrections, 14 runs: 1 to 3 s each on 4 vCPUs (AMD EPYC), summing to 30 s.", "Its runs, timed or not, include those on the perfect crystal, and any on an element, but not those behind its hull of competing phases."]}}